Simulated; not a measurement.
{"formula": "InTaO4", "space_group": "P2/c", "property": "core-level shift in X-ray photoemission", "of": {"line": "Ta 4f", "reference": "tantalum, in space group 229"}, "method": {"name": "r²SCAN without spin–orbit coupling, with a core electron taken out of one atom in a supercell of 48 atoms, and the valence electrons relaxed (ΔSCF). Our own script subtracts the reference crystal's result", "program": "VASP 6.6.1, with our DFT code and pydefect 0.10.1 for a charged supercell's images", "known_error": "In our tests on 16 lines of oxides with a gap, 11 shifts were 0.4 to 1.5 eV above the measured ones, by 1.1 on average, and the others, which were Ti's and those of the narrow-gap Bi₂O₂Se, were up to 0.8 below them."}, "notes": ["The hole leaves the supercell charged. The screening part includes a correction of +0.55 eV for its periodic images, with the electrons' permittivity of 4.3 to 4.7 that our DFT code gives in r²SCAN.", "Counted from the valence band's top, as the known error's measurements of such crystals are too, a shift tells as much of that top as of the atom's charge. Counted from the Fermi level, as most spectra are, the line would lie higher by up to that top's real distance from the conduction band. The top is r²SCAN's, whose error differs between kinds of state, so a small shift between two crystals with unlike tops may be the functional's.", "A positive shift is a higher binding energy than the reference's. The initial-state part is from the level's depth in the ground state, and the screening part is positive where the hole is screened less well than in the reference. Satellites, vibrations and surfaces are left out.", "The level's depth is from the crystal's own cell, and the screening part from two runs of the supercell with the same settings, with the hole and without. There the hole's atom is a species of its own, and the others may have softer PAW files.", "The reference was calculated at its measured structure.", "The remaining notes are on the crystal's structure and ground state.", "In a wide-gap oxide of Ti, V, Nb, Ta, Mo or W, the gap in r²SCAN is typically 0 to 15% below the measured edge of absorption, by our tests."], "structure": {"cell": {"a": 4.842, "b": 5.799, "c": 5.168, "beta": 91.31}, "sites": [["In", "2e", 0, 0.1771, 0.25], ["Ta", "2f", 0.5, 0.6732, 0.25], ["O", "4g", 0.2404, 0.1202, 0.5993], ["O", "4g", 0.2856, 0.397, 0.0633]], "relaxed_in": "r²SCAN", "starting_structure": "a measured one from the Crystallography Open Database"}, "values": {"binding_energy_from_the_valence_band_top_eV": 23.37, "binding_energy_shift_eV": 1.77, "initial_state_part_eV": -0.13, "screening_part_eV": 1.91, "counted_from": "the valence band's top", "reference_counted_from": "the Fermi level"}, "ground_state": {"method": "r²SCAN", "program": "our DFT code", "energy_above_hull_meV_per_atom": 0, "magnetic_order": "none"}, "run_times": {"this_property": ["Our DFT code, r²SCAN DFPT permittivity and Born charges with their ground state (12 atoms, 72 k-points, further k-points of its own for the field's response): 11 s on 16 vCPUs (Intel Xeon).", "pydefect, image-charge correction: 2 s on 4 vCPUs (Intel Xeon).", "Its runs, timed or not, include those on its reference."]}}